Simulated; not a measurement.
{"formula": "Cu3(SeO3)2Cl2", "space_group": "C2/m", "property": "phonon spectrum", "method": {"name": "harmonic phonons by finite displacements in r²SCAN+rVV10", "program": "Our DFT code for the forces and phonopy 4.13 for the interpolation, with our own scripts for the force constants and sums", "known_error": "In our tests of r²SCAN, 11 of 136 crystals with a measured structure had an imaginary mode, and in 7 crystals whose lowest mode was at 20i to 73i cm⁻¹, VASP's lay within 9 cm⁻¹ of it."}, "notes": ["The force constants are from frozen waves at 6 distinct wavevectors, on a superlattice that is at least 10 Å across.", "The LO–TO splitting is from Born charges and ε∞ found by perturbation theory in our DFT code with PBEsol+U, on the crystal as relaxed in PBEsol+U, with a U of 7 eV on Cu, so the longitudinal modes and the highest frequency are less sure than the rest.", "The zone's boundary is listed only where a wave doubles the cell.", "The dispersion's lines are in the reciprocal axes of the conventional cell, and run from Γ up to the wave that doubles the primitive cell. A point with * is interpolated, which is least sure for the lowest branches, and can make a real mode imaginary. At ζ = 0 the longitudinal modes have their shift for that direction.", "A negative frequency is an imaginary one.", "Wavevectors q are in the reciprocal axes of the conventional cell.", "The remaining notes are on the crystal's structure and ground state.", "r²SCAN binds monovalent Cu in oxides too weakly against divalent Cu and the metal, by about 0.1 eV for each Cu atom in our test against measurement. So it makes Cu₂O unstable against CuO and Cu, though the real one is stable. r²SCAN binds monovalent Cu in halides too weakly against divalent Cu and the metal, by 0.3 to 0.5 eV for each Cu atom in our tests against measurement. So it makes the real CuCl, CuBr and CuI unstable, and halides with less Cu too stable.", "Without a U, the gap in r²SCAN+rVV10 of a compound with moments on an open d shell can be several times too narrow.", "r²SCAN+rVV10 can choose the wrong magnetic order, or give one to a crystal that really has none."], "caution": "Some of these results are doubtful; see the notes after them.", "structure": {"cell": {"a": 8.96, "b": 6.164, "c": 7.545, "beta": 110.69}, "sites": [["Cu", "2a", 0, 0, 0], ["Cu", "4i", 0.4154, 0, 0.1645], ["Se", "4i", 0.1601, 0, 0.7353], ["Cl", "4i", 0.2904, 0, 0.3722], ["O", "4i", 0.3539, 0, 0.8675], ["O", "8j", 0.0821, 0.1913, 0.8524]], "relaxed_in": "r²SCAN+rVV10", "starting_structure": "a measured one from the Crystallography Open Database"}, "values": {"has_imaginary_modes": true, "most_imaginary_frequency_cm-1": -40, "most_imaginary_at": "q = (1, 0, 1/2)", "highest_frequency_cm-1": 853, "optical_frequencies_at_gamma_cm-1": [50, 52, 80, 87, 95, 101, 115, 118, 134, 141, 161, 171, 171, 172, 207, 222, 243, 251, 291, 301, 308, 314, 337, 343, 421, 433, 473, 538, 582, 593, 622, 637, 742, 743, 807, 844], "frequencies_at_zone_boundary_cm-1": {"q = (1, 0, 1/2)": [-40, 44, 62, 77, 79, 85, 86, 97, 100, 119, 121, 145, 152, 160, 179, 181, 187, 207, 243, 244, 258, 283, 297, 298, 317, 335, 345, 409, 437, 476, 535, 587, 611, 626, 639, 754, 788, 809, 850], "q = (1/2, 1/2, 1/2)": [-16, 57, 62, 72, 84, 88, 99, 104, 115, 117, 124, 150, 155, 172, 175, 184, 192, 209, 224, 231, 246, 264, 308, 312, 316, 319, 356, 416, 429, 474, 537, 585, 597, 658, 664, 742, 779, 809, 843], "q = (0, 0, 1/2)": [6, 32, 51, 51, 76, 89, 89, 90, 91, 118, 119, 128, 152, 159, 164, 166, 173, 211, 219, 246, 251, 291, 303, 308, 318, 338, 346, 433, 436, 473, 538, 592, 594, 622, 636, 743, 747, 815, 843], "q = (1, 0, 0)": [13, 39, 54, 74, 76, 83, 93, 95, 101, 105, 128, 140, 148, 163, 179, 181, 187, 211, 243, 248, 258, 283, 298, 304, 310, 335, 345, 411, 431, 476, 536, 592, 611, 626, 640, 751, 790, 805, 852], "q = (1/2, 1/2, 0)": [28, 59, 61, 70, 88, 90, 91, 102, 112, 122, 123, 149, 158, 169, 174, 183, 191, 210, 229, 231, 245, 265, 307, 309, 320, 320, 355, 418, 424, 473, 537, 584, 596, 654, 666, 744, 781, 815, 839]}, "dispersion_cm-1": {"(ζ, 0, 0)": {"ζ = 0": [0, 0, 0, 52, 78, 80, 87, 101, 103, 115, 118, 134, 147, 161, 171, 172, 186, 207, 222, 250, 251, 291, 305, 308, 314, 337, 343, 430, 433, 473, 538, 593, 615, 622, 637, 742, 778, 826, 844], "ζ = 1/2*": [-23, 41, 47, 69, 76, 84, 91, 92, 98, 111, 139, 140, 146, 155, 162, 181, 183, 210, 237, 249, 254, 288, 303, 307, 312, 335, 342, 418, 432, 474, 537, 592, 614, 624, 638, 744, 784, 814, 850], "ζ = 7/12*": [-25, 48, 51, 65, 76, 87, 91, 94, 98, 107, 136, 140, 152, 153, 163, 182, 184, 211, 240, 248, 255, 288, 301, 307, 311, 335, 342, 416, 431, 475, 536, 592, 613, 625, 638, 745, 786, 812, 851], "ζ = 1": [13, 39, 54, 74, 76, 83, 93, 95, 101, 105, 128, 140, 148, 163, 179, 181, 187, 211, 243, 248, 258, 283, 298, 304, 310, 335, 345, 411, 431, 476, 536, 592, 611, 626, 640, 751, 790, 805, 852]}, "(0, ζ, 0)": {"ζ = 0": [0, 0, 0, 50, 52, 87, 95, 99, 101, 115, 118, 134, 141, 161, 171, 171, 179, 207, 222, 243, 251, 301, 304, 311, 314, 337, 343, 421, 433, 473, 542, 582, 593, 622, 701, 742, 743, 807, 844], "ζ = 1/12*": [-5, 12, 31, 50, 51, 91, 94, 99, 101, 115, 120, 132, 141, 161, 171, 172, 181, 206, 222, 242, 250, 301, 302, 310, 314, 336, 344, 421, 433, 473, 542, 582, 593, 624, 698, 743, 745, 808, 844], "ζ = 1/2*": [27, 40, 56, 69, 74, 100, 102, 103, 112, 114, 138, 151, 160, 164, 174, 182, 194, 210, 229, 233, 235, 267, 304, 311, 319, 321, 356, 421, 422, 473, 538, 579, 599, 654, 667, 747, 779, 812, 840], "ζ = 1": [13, 39, 54, 74, 76, 83, 93, 95, 101, 105, 128, 140, 148, 163, 179, 181, 187, 211, 243, 248, 258, 283, 298, 304, 310, 335, 345, 411, 431, 476, 536, 592, 611, 626, 640, 751, 790, 805, 852]}, "(0, 0, ζ)": {"ζ = 0": [0, 0, 0, 52, 75, 80, 87, 98, 101, 115, 118, 134, 145, 161, 171, 172, 172, 207, 222, 243, 251, 291, 307, 308, 314, 337, 344, 433, 445, 473, 538, 585, 593, 622, 637, 742, 754, 816, 844], "ζ = 1/4*": [5, 22, 34, 53, 75, 83, 88, 93, 98, 118, 118, 131, 149, 160, 168, 169, 173, 210, 219, 244, 251, 291, 305, 308, 316, 337, 345, 432, 442, 473, 538, 588, 594, 622, 637, 742, 750, 815, 844], "ζ = 1/2": [6, 32, 51, 51, 76, 89, 89, 90, 91, 118, 119, 128, 152, 159, 164, 166, 173, 211, 219, 246, 251, 291, 303, 308, 318, 338, 346, 433, 436, 473, 538, 592, 594, 622, 636, 743, 747, 815, 843]}}, "density_of_states": {"bin_width_cm-1": 50, "percent_of_modes": [3, 14, 13, 11, 9, 4, 11, 1, 5, 3, 3, 4, 4, 2, 2, 3, 5, 0], "percent_imaginary": 1.4}, "mean_frequency_cm-1": null, "zero_point_energy_meV_per_atom": null, "vibrational_entropy_J_per_K_mol_atoms": null, "isochoric_heat_capacity_J_per_K_mol_atoms": null}, "ground_state": {"method": "r²SCAN+rVV10", "program": "our DFT code", "energy_above_hull_meV_per_atom": 1, "magnetic_order": "antiferromagnetic"}, "notes_on_the_results": {"notes": ["There are imaginary modes at 2 of the 6 wavevectors that were calculated. The lowest calculated mode is 40i cm⁻¹ at q = (1, 0, 1/2). It has 65% of its kinetic energy on Cu and 25% on Cl. Cu moves furthest. So the crystal would distort at 0 K, unless zero-point motion prevents it. Heat can make such a structure stable, which harmonic phonons can't show.", "The optical frequencies at Γ are without the shift of the longitudinal modes, which takes none above the highest.", "The sums over the modes don't count as values, since they need every mode to be real. With every imaginary mode, which is 1.4% of all, taken as a real one of the same size, the sums over the zone give a mean frequency of 314 cm⁻¹, a zero-point energy of 58.3 meV per atom, and at 298 K an entropy of 26.0 and a heat capacity of 19.9 J/(K·mol of atoms). The lowest gap in the spectrum runs from 357 to 409 cm⁻¹.", "The forces are those of its calculated antiferromagnetic order at 0 K."]}, "run_times": {"this_property": ["Our DFT code, r²SCAN+rVV10 single point, 108 runs (spin-polarised): from 23 s (26 atoms, 64 k-points) to 65 s (52 atoms, 32 k-points) on 16 vCPUs (AMD EPYC), summing to 81 min.", "Our DFT code, PBEsol+U single point, 2 runs (26 atoms, 24 k-points, spin-polarised): 19 to 21 s each on 4 vCPUs (AMD EPYC).", "Our DFT code, PBEsol+U search for the lowest filling of the orbitals (26 atoms, 8 k-points, spin-polarised, light settings): 37 s on 4 vCPUs (AMD EPYC).", "Our DFT code, PBEsol+U relaxation, 3 runs (26 atoms, spin-polarised): from 13 s (24 k-points, 2 steps) to 81 s (24 k-points, 21 steps) on 16 vCPUs (AMD EPYC), summing to 2.0 min.", "Our DFT code, PBEsol+U single point with band energies, 3 runs (26 atoms, 90 k-points, spin-polarised): from 19 s (bands at 10 k-points) to 44 s (bands at 73 k-points) on 16 vCPUs (AMD EPYC), summing to 92 s.", "Our DFT code, PBEsol+U DFPT permittivity and Born charges with their ground state (26 atoms, 60 k-points, further k-points of its own for the field's response, spin-polarised): 3.5 min on 16 vCPUs (AMD EPYC).", "phonopy, phonon spectrum and thermal properties from given force constants (13 atoms): 5 s on 4 vCPUs (AMD EPYC).", "phonopy, phonon density of states from given force constants (13 atoms): 3 s on 4 vCPUs (AMD EPYC).", "phonopy, phonon dispersion from given force constants (13 atoms): 2 s on 4 vCPUs (AMD EPYC).", "Together these used 23 vCPU-hours."]}}